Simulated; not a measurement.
{"formula": "C16H40Br6Mg4O5", "space_group": "I-4", "property": "effective masses", "method": {"name": "r²SCAN+rVV10 without spin–orbit coupling or phonons, as the bare bands' conductivity masses, averaged over each edge's carriers at 300 K", "program": "The DFT code and BoltzTraP2 26.3.1", "known_error": "We have no test on crystals of molecules, whose masses depend strongly on the functional, and whose real carriers often hop as small polarons."}, "notes": ["A carrier's mass is the harmonic mean over directions.", "The distance to the next band is the least at one k-point, among the states within 0.1 eV of the edge.", "Values are capped at 50 mₑ. A heavier mass is only rough, and the interpolation's noise can make it far too light.", "The remaining notes are on the crystal's structure and ground state.", "In a crystal of molecules, the gap in r²SCAN+rVV10 was typically 35 to 45% narrower than by G₀W₀ in our tests."], "structure": {"cell": {"a": 10.158, "c": 15.146}, "sites": [["Mg", "8g", 0.094, 0.1272, 0.9264], ["H", "8g", 0.0331, 0.1937, 0.5676], ["H", "8g", 0.0728, 0.611, 0.6358], ["H", "8g", 0.0693, 0.744, 0.7117], ["H", "8g", 0.0894, 0.6904, 0.1895], ["H", "8g", 0.0983, 0.1101, 0.414], ["H", "8g", 0.1139, 0.7659, 0.5118], ["H", "8g", 0.1069, 0.2586, 0.3038], ["H", "8g", 0.1426, 0.8205, 0.323], ["H", "8g", 0.1566, 0.6503, 0.3474], ["H", "8g", 0.2005, 0.7552, 0.8311], ["C", "8g", 0.0737, 0.8021, 0.5742], ["C", "8g", 0.1091, 0.71, 0.6487], ["C", "8g", 0.1913, 0.6993, 0.2117], ["C", "8g", 0.1983, 0.7312, 0.3088], ["O", "2a", 0, 0, 0], ["O", "8g", 0.1973, 0.2492, 0.8418], ["Br", "4e", 0, 0, 0.2102], ["Br", "8g", 0.0484, 0.6884, 0.9961]], "relaxed_in": "r²SCAN+rVV10", "starting_structure": "a measured one from the Crystallography Open Database"}, "values": {"electron_mass_mₑ": 0.9, "electron_masses_by_direction_mₑ": {"in the ab plane": 0.81, "along c": 1.2}, "electron_density_of_states_mass_mₑ": 0.89, "effective_density_of_conduction_states_at_300_K_per_cm3": 2.1e+19, "conduction_bottom_at": "Γ", "distance_to_the_next_conduction_band_eV": 0.58, "hole_mass_mₑ": 2.1, "hole_masses_by_direction_mₑ": {"in the ab plane": 1.4, "along c": "over 50"}, "hole_density_of_states_mass_mₑ": 9.7, "effective_density_of_valence_states_at_300_K_per_cm3": 7.6e+20, "valence_top_at": "Γ", "distance_to_the_next_valence_band_eV": 0.0}, "ground_state": {"method": "r²SCAN+rVV10", "program": "dft", "energy_above_hull_meV_per_atom": 104, "magnetic_order": "none"}, "notes_on_the_results": {"notes": ["Holes, whose edge lies at Γ: 1.39 mₑ in the ab plane and over 240 along c, with a harmonic mean of 2.07. Their density-of-states mass, with all bands and valleys, is 9.74 mₑ. Two bands meet at the edge, to within 5 meV.", "The remaining notes are on the crystal's structure and ground state.", "Its volume ends 7% smaller than in the measured structure from which it began. The calculation leaves out thermal and zero-point expansion."]}, "run_times": {"this_property": ["r²SCAN+rVV10 single point with band energies, 7 runs (71 atoms, 16 k-points): from 10 s (bands at 1 k-point) to 4.2 min (bands at 320 k-points) on 16 vCPUs (Intel Xeon), summing to 16 min.", "BoltzTraP2, band interpolation and Boltzmann transport (71 atoms, 9 bands, 601 irreducible k-points): 8 s on 4 vCPUs (AMD EPYC).", "Together these used 4.3 vCPU-hours."]}}